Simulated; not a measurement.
{"material": "amorphous SiO₂/largely crystalline HfO₂ with an oxide layer of 50% Ge and 50% Sr, at 3.6×10¹⁴ cations/cm²", "family": "thinner and thicker dipole layers between amorphous silica and largely crystalline hafnia", "design": {"dopant": "Sr", "codopant": "Ge", "share": 50, "cations": 4}, "added_cations_1e14_per_cm2": {"Ge": 1.81, "Sr": 1.81}, "method": "Learned potentials made this structure. NEP89 quenched the two films, and PET-MAD relaxed them, and then, with every mass set to 25 u, melted the middle of the stack at 5000 K, held it at 3200 K for 4.5 ps, cooled it to 1400 K in 9 ps and then to 100 K, and relaxed it. r²SCAN at 500 eV (PAW, Γ point, dipole correction) then relaxed it for up to 12 steps, towards 0.12 eV/Å. Atoms tagged 0 stayed where the potentials put them, and those tagged 2 moved as one body. The undoped stacks' and crystalline oxides' values were calculated beforehand in the DFT code, with the same PAW files. A threshold shift is the vacuum step of a blank, which is the same stack with a layer of HfO₂, less this stack's. The blank's layer has as many cations as this one. What HSE06 adds to the blank is taken from a blank with eight. No cell was tested for whether bonds still join the silica to the hafnia.", "check_against_measurements": "At this dose the method failed its check. With La, Al and Y, mean shifts from the blank were 0.165 V off, where predicting no shift gives 0.166, though the three came out in the measured order. From the stack with no layer, which wasn't the check's zero, they were 0.05 V off. The measured values were interpolated or scaled from other doses, and the other elements and quantities are unchecked at this one. No measured shift was compared for Ge. Measured with Sr alone, in other stacks: the most negative of five caps of unknown dose (Kirsch et al., Applied Physics Letters, 2008), whose shifts were 0.25 to 0.6 V in size (Sivasubramani et al., VLSI Symposium 2007).", "limits": "There is no silicon channel, gate metal or fixed charge, and the layer was put at the interface by hand. The potentials have no explicit long-range electrostatics. PET-MAD's energies favour large dipoles more than r²SCAN's do, so it probably exaggerates differences between layers. The slab's free faces can set its gap. The melt's height is fixed by an assumed volume for each oxide, which the added thickness mostly repeats.", "note": "This is one small glass. Its step scatters from glass to glass by 0.6 to 1.2 V, depending on the layer, so only the mean of many is a prediction. A state's shares are as the DFT code divides it among the atoms, and another division would give other shares.", "zero_of_the_shifts": "The blank only adds HfO₂ to HfO₂, which should shift nothing, yet its vacuum step lies 0.21 ± 0.05 V from that of the stack with no layer, for an unknown cause. So the zero of these shifts is unsure by about that much, and those from the blank were mostly more negative than the measured ones.", "threshold_shift_of_all_cells_V": {"mean": -0.44, "standard_error": 0.072, "cells": 128, "mean_from_the_stack_with_no_layer": -0.226}, "r2SCAN": {"vacuum_step_hafnia_less_silica_eV": -1.302, "slab_gap_eV": 4.5, "highest_filled_state_shares": {"Si": 0.01, "O": 0.95, "Hf": 0.04, "Sr": 0.0, "Ge": 0.0}, "lowest_empty_state_shares": {"Si": 0.0, "O": 0.38, "Hf": 0.62, "Sr": 0.0, "Ge": 0.0}, "threshold_shift_V": -0.441, "largest_force_left_eV_per_angstrom": 0.108, "dopants": {"Ge": {"effective_coordination_number": 3.96, "oxygen_bond_angstrom": 1.735, "share_of_its_oxygens_on_Si": 0.88, "share_of_its_oxygens_on_Hf": 0.12}, "Sr": {"effective_coordination_number": 4.37, "oxygen_bond_angstrom": 2.524, "share_of_its_oxygens_on_Si": 0.5, "share_of_its_oxygens_on_Hf": 0.8}}, "Si_O_Si_bridges": 41, "oxygens_on_one_Si": 14, "O_O_bonds": 0}, "structure_from_the_learned_potentials": {"cell_angstrom": [10.5, 10.5, 28.0], "elements": "Si O O O O O O Si O Si O O Si O Si Si O O O O O O O Si O Si Si Si O Si O O Si O Si O O O Si Si O O O O O O Si Si O O O O O O Si Si O O O O O Si Si O O O O Si O Si O Si O Hf Hf O Hf Hf Hf O O Hf Hf O O Hf Hf O Hf O O O O O O O Hf O Hf Hf O O O Hf O O O O O O Hf O O Hf O O O Hf O O O Hf O O O Hf O Hf O O O O O O O Hf Hf O Hf Hf O O O O O O O Sr O Sr O Ge Ge O", "tags": "0001010101010001011001101010100111000001011010011110001100101100101111101222212122212212112121222111122122112211111112222221122111212121122121111111111111", "positions_angstrom": [[4.192, 7.309, 6.317], [10.113, 2.678, 6.993], [5.676, 0.878, 5.195], [2.572, 8.287, 10.082], [7.445, 2.252, 6.7], [4.171, 6.67, 18.574], [2.158, 2.069, 6.471], [9.767, 8.862, 14.727], [2.629, 6.923, 6.089], [0.401, 0.474, 11.533], [1.363, 6.406, 8.417], [4.051, 7.466, 12.119], [7.486, 5.762, 8.651], [6.693, 7.176, 8.538], [5.198, 10.013, 6.014], [8.617, 0.277, 9.789], [8.448, 8.192, 6.45], [7.797, 5.251, 10.138], [1.507, 7.111, 13.145], [10.499, 6.681, 6.05], [5.989, 3.708, 5.327], [3.51, 3.013, 10.427], [0.264, 7.421, 10.808], [3.377, 1.341, 7.267], [9.64, 8.285, 13.179], [1.363, 6.176, 6.79], [0.975, 1.041, 15.093], [5.959, 2.256, 6.077], [8.23, 8.604, 15.26], [1.162, 3.162, 7.153], [6.44, 9.789, 7.035], [8.468, 3.254, 11.867], [1.563, 6.981, 9.917], [10.102, 10.399, 10.263], [8.837, 1.728, 7.298], [5.156, 6.067, 5.957], [8.263, 9.516, 8.853], [6.666, 4.734, 7.697], [5.213, 7.354, 9.155], [3.788, 6.016, 11.355], [4.788, 8.552, 5.411], [3.68, 10.114, 11.864], [4.795, 6.065, 10.056], [4.737, 2.256, 7.177], [7.718, 0.677, 11.1], [1.644, 3.34, 8.709], [6.424, 5.077, 6.103], [8.289, 1.695, 12.263], [5.497, 2.394, 15.388], [1.708, 0.924, 16.574], [4.653, 2.101, 12.895], [8.926, 6.031, 7.968], [8.643, 1.626, 8.905], [3.774, 10.405, 6.683], [5.675, 1.548, 14.046], [7.387, 4.446, 11.498], [4.245, 7.67, 7.914], [7.83, 5.786, 5.602], [5.142, 8.675, 10.128], [1.404, 4.589, 6.466], [1.073, 9.624, 12.157], [0.504, 8.068, 12.302], [8.938, 6.659, 6.457], [8.978, 0.225, 6.685], [4.379, 7.362, 15.493], [2.813, 1.052, 8.764], [2.314, 5.805, 10.755], [2.285, 2.24, 9.747], [1.404, 1.603, 10.946], [3.805, 8.746, 11.052], [7.092, 5.405, 12.723], [8.029, 9.513, 7.243], [6.04, 9.691, 17.058], [9.604, 1.476, 22.378], [4.356, 9.31, 21.278], [0.857, 7.871, 22.802], [6.105, 1.475, 22.379], [0.73, 2.862, 17.3], [9.604, 6.726, 22.377], [4.356, 9.517, 19.13], [2.606, 8.193, 20.985], [7.854, 9.313, 21.281], [2.605, 6.723, 22.374], [4.081, 1.373, 18.213], [0.852, 5.43, 22.744], [0.855, 4.059, 21.276], [9.704, 5.425, 18.661], [7.85, 5.432, 22.751], [2.521, 0.161, 18.497], [0.857, 9.447, 19.167], [7.856, 2.625, 22.805], [0.213, 2.446, 15.315], [6.105, 2.945, 20.989], [2.614, 8.96, 17.283], [7.856, 7.874, 22.805], [4.354, 7.871, 22.803], [7.853, 4.062, 21.279], [4.129, 4.862, 12.42], [7.903, 8.664, 17.288], [5.926, 0.431, 18.672], [4.415, 4.189, 19.084], [2.605, 2.943, 20.984], [4.353, 2.622, 22.803], [4.556, 8.192, 17.338], [7.85, 0.183, 22.753], [9.593, 0.224, 20.794], [6.141, 3.506, 10.979], [2.692, 3.756, 17.152], [0.857, 2.621, 22.802], [2.6, 0.219, 20.792], [2.543, 5.388, 18.498], [7.841, 4.666, 19.1], [0.933, 6.65, 19.007], [2.369, 7.383, 14.948], [6.495, 7.27, 17.726], [10.388, 10.356, 14.76], [7.827, 9.883, 19.039], [0.855, 9.309, 21.277], [9.604, 8.197, 20.989], [6.1, 0.222, 20.793], [0.852, 0.18, 22.746], [4.355, 4.06, 21.276], [2.602, 5.468, 20.792], [6.451, 2.138, 17.935], [7.261, 1.585, 13.566], [6.105, 6.723, 22.378], [6.099, 5.472, 20.791], [6.015, 5.526, 18.641], [9.35, 1.964, 17.694], [9.211, 7.188, 17.826], [4.355, 0.18, 22.749], [2.686, 9.215, 14.506], [6.106, 8.196, 20.99], [1.046, 1.503, 18.912], [9.592, 5.472, 20.792], [4.697, 3.049, 17.197], [9.792, 0.426, 18.741], [9.604, 2.947, 20.989], [2.605, 1.474, 22.376], [0.714, 8.034, 17.604], [4.354, 5.429, 22.748], [9.745, 9.601, 17.246], [9.95, 4.454, 16.978], [0.87, 4.156, 19.119], [2.124, 1.192, 13.89], [9.808, 1.165, 12.533], [2.024, 6.464, 16.762], [6.325, 7.231, 13.914], [5.925, 4.619, 16.898], [7.99, 3.17, 16.168], [5.033, 0.05, 14.193], [4.605, 3.324, 11.694], [3.353, 10.474, 13.571], [0.373, 7.929, 15.509]]}, "structure_after_r2SCAN": {"cell_angstrom": [10.5, 10.5, 28.0], "elements": "Si O O O O O O Si O Si O O Si O Si Si O O O O O O O Si O Si Si Si O Si O O Si O Si O O O Si Si O O O O O O Si Si O O O O O O Si Si O O O O O Si Si O O O O Si O Si O Si O Hf Hf O Hf Hf Hf O O Hf Hf O O Hf Hf O Hf O O O O O O O Hf O Hf Hf O O O Hf O O O O O O Hf O O Hf O O O Hf O O O Hf O O O Hf O Hf O O O O O O O Hf Hf O Hf Hf O O O O O O O Sr O Sr O Ge Ge O", "tags": "0001010101010001011001101010100111000001011010011110001100101100101111101222212122212212112121222111122122112211111112222221122111212121122121111111111111", "positions_angstrom": [[4.192, 7.309, 6.317], [10.113, 2.678, 6.993], [5.676, 0.878, 5.195], [2.582, 8.259, 10.068], [7.445, 2.252, 6.7], [4.265, 6.358, 18.561], [2.158, 2.069, 6.471], [9.845, 8.674, 14.742], [2.629, 6.923, 6.089], [0.44, 0.442, 11.52], [1.363, 6.406, 8.417], [4.083, 7.45, 12.087], [7.486, 5.762, 8.651], [6.693, 7.176, 8.538], [5.198, 10.013, 6.014], [8.642, 0.271, 9.783], [8.448, 8.192, 6.45], [7.803, 5.241, 10.129], [1.593, 7.075, 13.11], [10.499, 6.681, 6.05], [5.989, 3.708, 5.327], [3.547, 2.997, 10.412], [0.278, 7.379, 10.803], [3.377, 1.341, 7.267], [9.693, 8.16, 13.18], [1.363, 6.176, 6.79], [1.064, 0.829, 15.103], [5.959, 2.256, 6.077], [8.313, 8.409, 15.272], [1.162, 3.162, 7.153], [6.44, 9.789, 7.035], [8.502, 3.234, 11.85], [1.576, 6.954, 9.916], [10.139, 10.409, 10.229], [8.837, 1.728, 7.298], [5.156, 6.067, 5.957], [8.263, 9.516, 8.853], [6.666, 4.734, 7.697], [5.213, 7.354, 9.155], [3.808, 5.992, 11.342], [4.788, 8.552, 5.411], [3.673, 10.097, 11.815], [4.818, 6.055, 10.046], [4.737, 2.256, 7.177], [7.76, 0.654, 11.104], [1.644, 3.34, 8.709], [6.424, 5.077, 6.103], [8.346, 1.677, 12.253], [5.532, 2.147, 15.409], [1.8, 0.656, 16.572], [4.706, 2.096, 12.914], [8.926, 6.031, 7.968], [8.643, 1.626, 8.905], [3.774, 10.405, 6.683], [5.734, 1.443, 13.996], [7.412, 4.425, 11.49], [4.245, 7.67, 7.914], [7.83, 5.786, 5.602], [5.154, 8.682, 10.106], [1.404, 4.589, 6.466], [1.082, 9.577, 12.14], [0.552, 8.009, 12.294], [8.938, 6.659, 6.457], [8.978, 0.225, 6.685], [4.471, 7.149, 15.455], [2.813, 1.052, 8.764], [2.34, 5.776, 10.732], [2.301, 2.243, 9.752], [1.444, 1.585, 10.957], [3.817, 8.725, 11.022], [7.102, 5.382, 12.709], [8.029, 9.513, 7.243], [6.133, 9.381, 17.048], [9.705, 1.149, 22.376], [4.457, 8.982, 21.275], [0.958, 7.543, 22.799], [6.206, 1.147, 22.376], [0.817, 2.574, 17.329], [9.705, 6.398, 22.375], [4.447, 9.191, 19.119], [2.707, 7.866, 20.982], [7.955, 8.985, 21.278], [2.707, 6.395, 22.372], [4.174, 1.06, 18.231], [0.953, 5.102, 22.741], [0.956, 3.732, 21.273], [9.787, 5.128, 18.664], [7.951, 5.105, 22.748], [2.616, -0.15, 18.485], [0.965, 9.125, 19.156], [7.957, 2.297, 22.802], [0.299, 2.223, 15.343], [6.206, 2.618, 20.987], [2.708, 8.676, 17.231], [7.957, 7.546, 22.802], [4.456, 7.543, 22.801], [7.955, 3.735, 21.276], [4.135, 4.836, 12.406], [7.997, 8.36, 17.297], [6.013, 0.107, 18.671], [4.513, 3.883, 19.092], [2.706, 2.615, 20.981], [4.454, 2.294, 22.8], [4.653, 7.886, 17.336], [7.951, -0.144, 22.751], [9.694, -0.104, 20.791], [6.168, 3.476, 10.98], [2.776, 3.467, 17.173], [0.959, 2.294, 22.8], [2.702, -0.109, 20.79], [2.634, 5.102, 18.484], [7.937, 4.357, 19.102], [1.029, 6.345, 18.996], [2.457, 7.227, 14.933], [6.586, 6.963, 17.731], [10.467, 10.166, 14.75], [7.926, 9.556, 19.036], [0.957, 8.982, 21.274], [9.705, 7.87, 20.987], [6.201, -0.105, 20.79], [0.953, -0.147, 22.743], [4.456, 3.733, 21.274], [2.703, 5.141, 20.789], [6.534, 1.812, 17.943], [7.325, 1.543, 13.556], [6.206, 6.395, 22.375], [6.2, 5.144, 20.789], [6.109, 5.223, 18.65], [9.444, 1.658, 17.72], [9.312, 6.877, 17.79], [4.457, -0.148, 22.746], [2.816, 9.063, 14.488], [6.207, 7.868, 20.987], [1.146, 1.185, 18.918], [9.694, 5.145, 20.79], [4.773, 2.747, 17.227], [9.893, 0.112, 18.742], [9.706, 2.619, 20.987], [2.706, 1.146, 22.373], [0.804, 7.726, 17.594], [4.456, 5.101, 22.745], [9.843, 9.304, 17.239], [10.03, 4.163, 16.993], [0.954, 3.852, 19.12], [2.206, 1.047, 13.911], [9.858, 1.137, 12.53], [2.132, 6.205, 16.735], [6.376, 7.302, 13.797], [6.023, 4.3, 16.933], [8.071, 2.872, 16.213], [5.147, -0.086, 14.038], [4.632, 3.301, 11.694], [3.421, 10.344, 13.544], [0.46, 7.716, 15.484]]}, "run_times": ["melt and quench of 2 cells with the learned potential PET-MAD, 64 runs (154 atoms): 1,842 to 5,367 s each on 4 vCPUs (AMD EPYC, Intel Xeon).", "r²SCAN relaxation, 128 runs (154 atoms): 109 to 813 s each on 16 vCPUs (AMD EPYC, Intel Xeon).", "HSE06 single point, 4 runs (154 atoms): 447 to 645 s each on 16 vCPUs (AMD EPYC)."]}